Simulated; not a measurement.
{"material": "amorphous SiO₂/largely crystalline HfO₂ with an oxide layer of 50% Sr and 50% Y", "family": "dipole layers between amorphous silica and largely crystalline hafnia", "design": {"dopant": "Sr", "codopant": "Y", "share": 50}, "added_cations_1e14_per_cm2": {"Sr": 3.63, "Y": 3.63}, "method": "Learned potentials made this structure. NEP89 quenched the two films, and PET-MAD relaxed them, and then, with every mass set to 25 u, melted the middle of the stack at 5000 K, held it at 3200 K for 4.5 ps, cooled it to 1400 K in 9 ps and then to 100 K, and relaxed it. r²SCAN at 500 eV (PAW, Γ point, dipole correction) then relaxed it for up to 12 steps, towards 0.12 eV/Å. Atoms tagged 0 stayed where the potentials put them, and those tagged 2 moved as one body. The undoped stacks' and crystalline oxides' values were calculated beforehand in the DFT code, with the same PAW files. A threshold shift is the vacuum step of a blank, which is the same stack with a layer of HfO₂, less this stack's.", "check_against_measurements": "This method missed its check: for six elements, differences between mean shifts were 0.32 V off, where 0.25 was allowed and predicting no change gives 0.44. That supports a large change's direction, and not its size. The other quantities are unchecked. Measured with Sr alone, in other stacks: the most negative of five caps of unknown dose (Kirsch et al., Applied Physics Letters, 2008), whose shifts were 0.25 to 0.6 V in size (Sivasubramani et al., VLSI Symposium 2007). Measured with Y alone, in other stacks: −0.14 V for 0.1 nm of its oxide, and −0.22 V for 0.7 nm (Zheng et al., IEEE Transactions on Electron Devices, 2022).", "limits": "There is no silicon channel, gate metal or fixed charge, and the layer was put at the interface by hand. The potentials have no explicit long-range electrostatics. PET-MAD's energies favour large dipoles more than r²SCAN's do, so it probably exaggerates differences between layers. The slab's free faces can set its gap. The melt's height is fixed by an assumed volume for each oxide, which the added thickness mostly repeats.", "note": "This is one small glass. Its step scatters from glass to glass by 0.6 to 1.2 V, depending on the layer, so only the mean of many is a prediction. A state's shares are as the DFT code divides it among the atoms, and another division would give other shares.", "zero_of_the_shifts": "The blank only adds HfO₂ to HfO₂, which should shift nothing, yet its vacuum step lies 0.26 ± 0.05 V from that of the stack with no layer, for an unknown cause. So the zero of these shifts is unsure by about that much, and those from the blank were mostly more negative than the measured ones.", "threshold_shift_of_all_cells_V": {"mean": -0.611, "standard_error": 0.078, "cells": 128, "mean_from_the_stack_with_no_layer": -0.346}, "r2SCAN": {"vacuum_step_hafnia_less_silica_eV": -3.206, "slab_gap_eV": 1.876, "highest_filled_state_shares": {"O": 0.94, "Si": 0.04, "Hf": 0.0, "Sr": 0.02, "Y": 0.0}, "lowest_empty_state_shares": {"O": 0.38, "Si": 0.0, "Hf": 0.62, "Sr": 0.0, "Y": 0.0}, "threshold_shift_V": 1.713, "largest_force_left_eV_per_angstrom": 0.077, "dopants": {"Sr": {"effective_coordination_number": 4.78, "oxygen_bond_angstrom": 2.476, "share_of_its_oxygens_on_Si": 0.58, "share_of_its_oxygens_on_Hf": 0.42}, "Y": {"effective_coordination_number": 5.22, "oxygen_bond_angstrom": 2.268, "share_of_its_oxygens_on_Si": 0.63, "share_of_its_oxygens_on_Hf": 0.37}}, "Si_O_Si_bridges": 41, "oxygens_on_one_Si": 14, "O_O_bonds": 0}, "HSE06_on_that_structure": {"vacuum_step_hafnia_less_silica_eV": -3.418, "slab_gap_eV": 2.873}, "structure_from_the_learned_potentials": {"cell_angstrom": [10.5, 10.5, 29.0], "elements": "O Si Si O O Si Si O O Si O O Si O O O O O Si O O O O O O O O O Si O O Si O O O Si Si O O O Si O O O Si O O Si O O Si Si Si O Si O O O O Si O O Si Si Si O Si Si O O O O Hf Hf O Hf Hf O O O Hf Hf O O O O O O O O O O Hf O O O Hf Hf Hf O O O O O O Hf O Hf O O O O O O O O O Hf Hf Hf O O O Hf O O O Hf O O Hf Hf Hf O O Hf O O Hf O O Hf O Hf O O Sr O O Sr Y Y Sr O Y Y Sr O O O O O", "tags": "100010111110100100110000101010101110111100001000010111000110101000100110121112112212122212122221121221112221121211222221211111121211212222111122111111111111111111", "positions_angstrom": [[10.276, 0.115, 9.766], [2.773, 7.508, 6.006], [5.548, 6.995, 6.811], [3.584, 1.217, 7.752], [2.73, 1.015, 10.269], [3.217, 6.475, 8.517], [9.841, 5.208, 10.533], [3.498, 1.163, 15.466], [5.218, 1.036, 10.187], [4.299, 8.326, 13.761], [8.24, 2.393, 9.31], [2.497, 7.604, 7.606], [3.756, 0.933, 13.896], [8.548, 8.969, 5.849], [0.393, 4.509, 6.585], [10.004, 8.909, 12.322], [6.854, 7.806, 7.323], [10.115, 5.268, 8.948], [3.842, 0.587, 9.218], [4.245, 7.361, 12.438], [9.142, 8.653, 8.419], [6.147, 5.694, 6.049], [2.276, 0.732, 5.619], [8.913, 0.657, 7.386], [0.694, 4.604, 11.227], [10.33, 0.14, 5.241], [9.937, 0.835, 13.643], [8.212, 4.478, 7.292], [9.889, 9.748, 13.834], [4.796, 1.503, 5.469], [8.618, 4.294, 10.967], [2.027, 4.667, 6.539], [3.046, 6.749, 10.088], [8.288, 9.498, 14.113], [3.825, 3.664, 9.786], [0.05, 9.358, 8.839], [5.254, 4.265, 9.523], [2.688, 1.696, 12.952], [4.586, 9.588, 9.113], [1.326, 6.965, 12.266], [6.69, 4.342, 6.75], [7.545, 0.778, 5.125], [4.416, 7.71, 5.854], [2.776, 3.269, 6.129], [5.92, 10.006, 10.055], [5.593, 3.934, 7.892], [2.401, 5.958, 5.571], [9.656, 5.201, 7.401], [9.346, 6.672, 6.79], [7.92, 1.947, 11.981], [8.824, 0.057, 5.854], [1.582, 5.302, 12.429], [0.239, 7.802, 11.363], [0.764, 8.27, 9.916], [1.202, 10.078, 5.946], [2.55, 5.073, 8.027], [4.798, 6.534, 8.171], [9.511, 6.712, 11.108], [5.336, 5.664, 10.531], [6.364, 1.635, 5.882], [6.222, 3.41, 10.553], [6.475, 1.238, 7.464], [7.756, 2.937, 10.773], [3.366, 1.736, 6.236], [7.773, 1.135, 8.448], [0.888, 9.844, 7.537], [4.01, 6.239, 11.289], [8.456, 7.984, 7.114], [6.737, 3.186, 5.637], [3.186, 5.038, 12.083], [7.331, 10.374, 9.367], [1.851, 8.677, 5.353], [4.403, 3.17, 19.69], [4.595, 2.151, 23.449], [8.135, 4.349, 18.14], [6.317, 5.662, 18.508], [1.121, 8.372, 19.597], [2.844, 1.002, 23.873], [1.119, 9.936, 18.246], [6.23, 9.095, 11.307], [2.842, 10.068, 22.346], [6.347, 10.067, 22.344], [2.494, 2.208, 19.627], [4.594, 3.404, 21.867], [4.717, 9.543, 17.908], [6.347, 8.694, 23.814], [9.845, 8.693, 23.825], [8.105, 8.656, 21.862], [1.197, 4.736, 18.124], [2.842, 6.255, 23.874], [7.435, 9.151, 17.88], [4.595, 0.679, 22.058], [9.842, 4.813, 22.35], [8.094, 5.932, 22.054], [6.345, 1.002, 23.872], [4.639, 7.013, 18.075], [8.278, 3.143, 19.724], [4.594, 7.401, 23.446], [7.939, 5.176, 15.338], [1.086, 8.655, 21.862], [8.097, 3.406, 21.865], [5.869, 8.409, 14.176], [4.436, 4.492, 18.15], [6.288, 9.776, 20.19], [1.093, 0.683, 22.057], [2.841, 4.815, 22.352], [4.593, 5.929, 22.059], [2.917, 5.981, 18.512], [3.628, 7.802, 15.176], [6.346, 3.443, 23.82], [6.236, 7.195, 19.973], [8.096, 0.682, 22.054], [2.7, 9.92, 20.268], [9.831, 4.701, 20.174], [1.093, 3.404, 21.87], [2.84, 8.695, 23.814], [6.344, 6.254, 23.873], [8.096, 2.149, 23.448], [6.344, 4.816, 22.349], [1.096, 3.696, 19.78], [4.595, 8.654, 21.862], [5.013, 1.879, 18.436], [9.886, 7.402, 19.65], [6.374, 0.395, 18.052], [7.646, 1.485, 19.132], [6.374, 5.884, 16.416], [10.25, 2.223, 19.476], [8.096, 7.401, 23.445], [7.885, 6.224, 13.77], [9.84, 3.441, 23.824], [1.08, 0.695, 19.708], [9.751, 5.839, 18.243], [1.091, 7.402, 23.446], [2.886, 7.349, 19.963], [9.841, 6.25, 23.874], [9.844, 10.063, 22.348], [9.844, 0.998, 23.875], [1.092, 5.93, 22.058], [4.636, 8.546, 19.676], [6.587, 0.82, 16.179], [6.316, 4.224, 20.084], [7.94, 8.374, 19.643], [2.844, 3.444, 23.825], [1.093, 2.148, 23.452], [7.979, 6.795, 18.326], [5.228, 1.58, 13.492], [5.163, 2.8, 16.034], [3.66, 9.807, 13.53], [0.445, 9.066, 14.817], [1.065, 6.78, 15.162], [7.596, 1.303, 14.048], [7.545, 8.036, 12.673], [0.564, 1.412, 11.479], [10.055, 9.937, 20.278], [4.116, 2.44, 11.505], [5.777, 8.127, 16.35], [2.312, 9.788, 16.185], [2.885, 4.714, 20.211], [1.396, 7.205, 17.844], [9.634, 5.782, 16.279], [1.193, 4.878, 13.876], [7.443, 3.336, 14.964]]}, "structure_after_r2SCAN": {"cell_angstrom": [10.5, 10.5, 29.0], "elements": "O Si Si O O Si Si O O Si O O Si O O O O O Si O O O O O O O O O Si O O Si O O O Si Si O O O Si O O O Si O O Si O O Si Si Si O Si O O O O Si O O Si Si Si O Si Si O O O O Hf Hf O Hf Hf O O O Hf Hf O O O O O O O O O O Hf O O O Hf Hf Hf O O O O O O Hf O Hf O O O O O O O O O Hf Hf Hf O O O Hf O O O Hf O O Hf Hf Hf O O Hf O O Hf O O Hf O Hf O O Sr O O Sr Y Y Sr O Y Y Sr O O O O O", "tags": "100010111110100100110000101010101110111100001000010111000110101000100110121112112212122212122221121221112221121211222221211111121211212222111122111111111111111111", "positions_angstrom": [[10.234, 0.08, 9.782], [2.773, 7.508, 6.006], [5.548, 6.995, 6.811], [3.584, 1.217, 7.752], [2.668, 0.84, 10.213], [3.217, 6.475, 8.517], [9.76, 5.186, 10.505], [3.466, 0.976, 15.377], [5.149, 0.9, 10.176], [4.296, 8.141, 13.675], [8.257, 2.405, 9.284], [2.497, 7.604, 7.606], [3.695, 0.74, 13.803], [8.548, 8.969, 5.849], [0.393, 4.509, 6.585], [10.161, 8.886, 12.275], [6.854, 7.806, 7.323], [10.115, 5.268, 8.948], [3.802, 0.469, 9.161], [4.255, 7.167, 12.384], [9.142, 8.653, 8.419], [6.147, 5.694, 6.049], [2.276, 0.732, 5.619], [8.913, 0.657, 7.386], [0.559, 4.5, 11.23], [10.33, 0.14, 5.241], [9.869, 0.677, 13.693], [8.212, 4.478, 7.292], [9.905, 9.58, 13.808], [4.796, 1.503, 5.469], [8.45, 4.377, 10.896], [2.027, 4.667, 6.539], [3.025, 6.694, 10.09], [8.31, 9.224, 13.983], [3.782, 3.525, 9.726], [0.05, 9.358, 8.839], [5.218, 4.121, 9.499], [2.599, 1.495, 12.898], [4.596, 9.499, 8.993], [1.308, 6.825, 12.227], [6.69, 4.342, 6.75], [7.545, 0.778, 5.125], [4.416, 7.71, 5.854], [2.776, 3.269, 6.129], [5.904, 9.917, 9.972], [5.593, 3.934, 7.892], [2.401, 5.958, 5.571], [9.656, 5.201, 7.401], [9.346, 6.672, 6.79], [8.051, 1.932, 11.922], [8.824, 0.057, 5.854], [1.537, 5.162, 12.373], [0.288, 7.745, 11.31], [0.788, 8.226, 9.867], [1.202, 10.078, 5.946], [2.55, 5.073, 8.027], [4.798, 6.534, 8.171], [9.496, 6.704, 11.103], [5.301, 5.513, 10.481], [6.364, 1.635, 5.882], [6.162, 3.239, 10.538], [6.475, 1.238, 7.464], [7.737, 2.923, 10.738], [3.366, 1.736, 6.236], [7.773, 1.135, 8.448], [0.888, 9.844, 7.537], [3.977, 6.074, 11.231], [8.456, 7.984, 7.114], [6.737, 3.186, 5.637], [3.125, 4.875, 11.995], [7.325, 10.381, 9.374], [1.851, 8.677, 5.353], [4.356, 2.7, 19.477], [4.554, 1.634, 23.236], [8.113, 3.893, 17.933], [6.28, 5.217, 18.327], [1.097, 7.9, 19.364], [2.803, 0.485, 23.66], [1.078, 9.488, 18.046], [6.215, 8.966, 11.205], [2.8, 9.551, 22.133], [6.306, 9.549, 22.131], [2.447, 1.732, 19.404], [4.553, 2.886, 21.654], [4.711, 9.106, 17.691], [6.306, 8.177, 23.601], [9.804, 8.176, 23.612], [8.064, 8.138, 21.65], [1.138, 4.298, 17.931], [2.801, 5.738, 23.662], [7.403, 8.712, 17.66], [4.554, 0.162, 21.845], [9.801, 4.296, 22.137], [8.053, 5.414, 21.842], [6.304, 0.484, 23.659], [4.609, 6.562, 17.889], [8.245, 2.675, 19.506], [4.553, 6.884, 23.233], [7.924, 4.861, 15.115], [1.045, 8.138, 21.65], [8.056, 2.888, 21.652], [5.867, 8.254, 14.067], [4.402, 4.033, 17.953], [6.252, 9.299, 19.995], [1.052, 0.165, 21.844], [2.8, 4.297, 22.14], [4.552, 5.411, 21.846], [2.89, 5.526, 18.303], [3.659, 7.528, 15.068], [6.305, 2.926, 23.607], [6.2, 6.74, 19.776], [8.055, 0.165, 21.841], [2.664, 9.43, 20.056], [9.792, 4.21, 19.985], [1.052, 2.887, 21.657], [2.799, 8.177, 23.601], [6.303, 5.736, 23.66], [8.055, 1.632, 23.235], [6.303, 4.298, 22.136], [1.056, 3.227, 19.556], [4.554, 8.136, 21.65], [4.983, 1.411, 18.261], [9.864, 6.925, 19.418], [6.364, -0.014, 17.8], [7.638, 1.004, 18.939], [6.344, 5.445, 16.236], [10.209, 1.755, 19.248], [8.055, 6.884, 23.232], [7.763, 6.02, 13.641], [9.799, 2.924, 23.611], [1.022, 0.227, 19.506], [9.698, 5.367, 18.034], [1.05, 6.885, 23.234], [2.855, 6.867, 19.768], [9.8, 5.732, 23.662], [9.803, 9.546, 22.135], [9.803, 0.481, 23.662], [1.051, 5.413, 21.846], [4.604, 8.089, 19.456], [6.604, 0.543, 15.988], [6.282, 3.75, 19.884], [7.915, 7.933, 19.417], [2.803, 2.927, 23.612], [1.052, 1.631, 23.239], [7.932, 6.347, 18.138], [5.157, 1.376, 13.375], [5.182, 2.55, 15.843], [3.597, 9.598, 13.494], [0.444, 8.912, 14.82], [1.021, 6.617, 15.076], [7.579, 1.039, 13.87], [7.523, 7.843, 12.509], [0.46, 1.326, 11.502], [10.002, 9.442, 20.068], [3.999, 2.287, 11.433], [5.786, 7.676, 16.162], [2.44, 9.536, 16.088], [2.836, 4.236, 20.002], [1.41, 6.777, 17.636], [9.598, 5.466, 16.089], [1.214, 4.698, 13.827], [7.409, 3.04, 14.77]]}, "run_times": ["melt and quench of 2 cells with the learned potential PET-MAD, 64 runs (162 atoms): 1,998 to 7,492 s each on 4 vCPUs (AMD EPYC, Intel Xeon).", "r²SCAN relaxation, 128 runs (162 atoms): 122 to 1,138 s each on 16 vCPUs (AMD EPYC, Intel Xeon).", "HSE06 single point, 4 runs (162 atoms): 464 to 1,174 s each on 16 vCPUs (AMD EPYC, Intel Xeon)."]}